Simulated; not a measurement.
{"formula": "Sr5PdPt", "space_group": "P2_1/m", "property": "orbital make-up of the electronic states", "method": {"name": "r²SCAN, with Löwdin's projections of the states", "program": "our DFT code", "known_error": "In our tests on 61 crystals, our DFT code and VASP agreed within 0.05 eV on a centre and 1 point on a share nine times in ten, but another choice of orbitals often changes a share by 10 to 60% of itself, and typically moves a centre by 0.1 eV, or by 0.3 for an early metal's d and 0.7 for a metal's p."}, "notes": ["Our DFT code projects the states on free atoms' orbitals, made orthogonal by Löwdin's method, and our own script averages over energy, so counts and shares are approximate.", "A shell's centre is the mean energy of the middle 80% of its filled states, over all its element's atoms, and its marks are the means around their 10% and 90% points. Its count includes its share of the bonds, so a formally empty shell has one too.", "Energies are from the Fermi level, and states are counted down to −12 eV. A shell may have gaps between its marks, so its centre is a mean and needn't be a level. Weight in a distant band can pull a mark far out, and the centre too.", "Densities of states are of both spins, and are converged to about 5%, except beside narrow peaks and in dips. Those at the Fermi level are averaged over about 0.1 eV, so beside a steep edge they take in its tail.", "The rest of the states lies in shells that aren't named, such as most elements' outer s, or in no orbital, as between the atoms. Most metals' empty p shells aren't projected on, so their neighbours' counts and shares take in part of that weight.", "The empty d shell of Sr is projected on for the shares, and not for the counts.", "The d shell of Sr is wide enough to take in part of the neighbours' states, so its weight at the Fermi level can be too high.", "These states are calculated without spin–orbit coupling, which would split Pt 5d."], "structure": {"cell": {"a": 8.479, "b": 4.46, "c": 14.168, "beta": 92.67}, "sites": [["Sr", "2e", 0.0661, 0.25, 0.1778], ["Sr", "2e", 0.3469, 0.25, 0.7776], ["Sr", "2e", 0.35, 0.25, 0.3716], ["Sr", "2e", 0.6764, 0.25, 0.9816], ["Sr", "2e", 0.8611, 0.25, 0.4286], ["Pd", "2e", 0.9397, 0.25, 0.6573], ["Pt", "2e", 0.4383, 0.25, 0.1509]], "relaxed_in": "r²SCAN", "starting_structure": "a calculated one from the Alexandria database"}, "values": {"filled_shells": {"Pd 4d": {"electrons_per_atom": 9.7, "centre_eV": -2.68, "lower_mark_eV": -2.9, "upper_mark_eV": -2.5}, "Pt 5d": {"electrons_per_atom": 9.6, "centre_eV": -2.87, "lower_mark_eV": -3.1, "upper_mark_eV": -2.6}}, "states_at_the_fermi_level_per_eV_per_atom": 0.52, "mean_states_per_eV_per_atom_in_ranges_from_the_fermi_level": {"−1.5 to 0 eV": 0.5, "−0.3 to 0 eV": 0.53, "0 to 0.3 eV": 0.57, "0 to 1.5 eV": 0.85}, "shares_at_the_fermi_level_percent": {"Sr 4d": 69, "Pt 5d": 2, "Pd 4d": 2, "the rest": 28}, "states_at_the_fermi_level_per_eV_per_atom_of_its_element": {"Sr 4d": 0.5, "Pd 4d": 0.063, "Pt 5d": 0.066}}, "ground_state": {"method": "r²SCAN", "program": "our DFT code", "energy_above_hull_meV_per_atom": 53, "magnetic_order": "none"}, "notes_on_the_results": {"notes": ["Within 1.5 eV of the Fermi level the density of states, per eV and atom and averaged over about 0.1 eV, is highest (1.14) at the upper end of that range. Within 1.5 eV of the Fermi level it is lowest (0.20) at the lower end of that range."]}, "run_times": {"this_property": ["Our DFT code, r²SCAN single point with density of states, 2 runs (14 atoms, 120 k-points, 600-point k-mesh for the density of states): 52 to 61 s each on 16 vCPUs (AMD EPYC).", "Of these, the runs added for the analysis of the shells (methods run: r²SCAN) used 14 vCPU-minutes.", "Of these, the runs added for the analysis of the Fermi level (methods run: r²SCAN) used 16 vCPU-minutes.", "A calculation may also rest on runs that weren't added for it."]}}